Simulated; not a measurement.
{"fragment": "C", "formula": "C", "covered_by": "O*, 6 in the cell, or 5.8 a nm²", "face": "Ir(111)", "about": "Part of a network of reactions for the thermal atomic layer deposition of Ir on itself. The slab was cut from the crystal at rev-vdW-DF2's lattice (a = 3.859 Å), and is 11.1 Å thick, with its lowest 67% of atoms held. In rev-vdW-DF2's tests of this slab with Cl, CO and an adatom, a finer k-mesh than the energies' moved an energy of adsorption by up to 0.02 eV (1.0%), a wider cell (where the site was the same) by 0.05 eV (2.3%), and more held layers by 0.06 eV (2.9%), where the percentages are of those energies' mean size.", "method": "Plane-wave PAW DFT in our DFT code. rev-vdW-DF2 made the structures and vibrations, from starts that learned potentials proposed, and r²SCAN+rVV10, optB88-vdW and RPBE are single points on those structures. optB88-vdW is close kin to rev-vdW-DF2, so their agreement shows little. RPBE has no dispersion, so it binds large fragments too weakly, to the slab and to each other. A star marks what is adsorbed. Energies are electronic, with no zero-point energy unless they say so. PET-MAD ran with D3 dispersion. The slab is Ir96, with its lowest 64 atoms held, in a cell of 1.03 nm² by 25 Å, with a dipole correction. Its k-mesh is 2×2 shifted for structures and 3×3 shifted for energies, which are extrapolated from a Gaussian smearing of 0.2 eV. Each energy had a search for lower electronic states. rev-vdW-DF2's also tested for a magnet, and the other methods have spin only where it found one. In a bond or a structure the slab's atoms are marked (s) and the layer's (l), and z is from the slab's highest atom under the layer alone. Atoms count as bonded within 1.22 times the sum of their covalent radii plus 0.1 Å, and hollows of different stacking aren't told apart. Wavenumbers are with the slab held still, so by the reduced mass the stretch of a bond to one of its atoms is too low, by up to about half where that atom is much the lighter. The layer is held still too, so the stretch of a heavy atom's bond to one of its light atoms can be several times too low. The layer's copies are spectators, and whatever the equation names is added to them. Every structure has that same count, which stay whole on the slab but are arranged anew, and its energy is taken against the layer alone, as its own search arranged it, which needn't be the lowest way. What is added can squeeze the spectators into the rest of a small cell, which can cost more than on a wide face at this coverage. Only a metal atom that is added, bare or in a complex, may bond to spectators, and not if one of its ligands is their like. Any other bond to one counts as another species, and so as another step. Whether such a layer would form, or last at a process's temperature, isn't tested here.", "the_layer_alone_in_rev-vdW-DF2": {"copies_by_their_bonds": {"O to 3 Ir": 6}}, "known_errors": ["Against 9 binding energies of H, O and small molecules on Ru, Rh and Ir, derived from measurements, the mean absolute error was 0.33 eV (29% of the mean size) in rev-vdW-DF2, 0.49 (43%) in r²SCAN+rVV10, 0.33 (29%) in optB88-vdW and 0.29 (25%) in RPBE. In rev-vdW-DF2, all of them were too strong. RPBE's error is mostly that of NH₃ and two alkanes, which it binds too weakly or not at all. In rev-vdW-DF2, 7 differences between them of over 0.2 eV (0.61 on average) were 25% off, and 100% had the right sign. So rev-vdW-DF2 missed our pass mark (0.2 eV and 25%, with differences under 50% off and 85% right in sign). Trends between faces are barely tested. No measured case had a halogen, a precursor or a large ligand, or was on Mo or a compound.", "That check is of clean faces. Among spectators only two values were checked, water's binding among O on Ru and CO's barrier to burning among O on Rh (with 0.44 of a layer, against the measured 0.5), and the mean absolute error was 0.18 eV (20% of the mean size) in rev-vdW-DF2, 0.33 (37%) in r²SCAN+rVV10, 0.18 (21%) in optB88-vdW and 0.27 (30%) in RPBE. These are too few for a pass.", "A lower arrangement may exist. A fragment that is no step's reactant has seldom had such a start.", "Of 161 random states and tops on covered faces, a search twice as long from another seed found one lower by over 0.1 eV for 29 (18%), by 1.12 eV at most, and only a higher one for 25. It found one for 1 of the 2 that had none.", "In 14 random cases with no spin in the narrower cells, VASP's r²SCAN+rVV10 gave the saddles' heights over their two ends within 0.008 eV of this program's on average (1.0% of their mean size), and 0.04 eV at worst."], "search": "The learned potential PET-MAD relaxed 72 starts, and then 32 changes to the lowest. Some were set aside, as a spectator rose out of contact with the slab (3 starts). Another learned potential relaxed the lowest again. DFT relaxed 4 of the proposed structures.", "reaction": "CH4(g) → C* + 2 H2(g)", "its_energy_eV": {"covered": {"rev-vdW-DF2": 1.9, "r²SCAN+rVV10": 1.94, "optB88-vdW": 1.98, "RPBE": 2.28, "range": "0.38 eV, 19% of their mean size (0.08 eV without RPBE)", "signs": "agree"}, "clean": {"rev-vdW-DF2": 1.38, "r²SCAN+rVV10": 1.4, "optB88-vdW": 1.46, "RPBE": 1.74}}, "rise_from_the_clean_face_eV": {"rev-vdW-DF2": 0.51, "r²SCAN+rVV10": 0.54, "optB88-vdW": 0.52, "RPBE": 0.54, "range": "0.03 eV, 6% of their mean size (0.03 eV without RPBE)", "signs": "agree"}, "in_rev-vdW-DF2": {"bonded": "C to 3 Ir", "bonded_on_the_clean_face": "C to 3 Ir", "bonds_to_the_slab_Å": {"C1–Ir(s)": [1.94, 1.94, 1.96]}, "bader_charge_e": -0.44, "work_function_eV": {"the_layer_alone": 6.13, "with_it": 6.18}, "wavenumbers_cm-1": "510 518 608", "to_the_nearest_spectators_Å": ["C1–O(l) 4.12", "C1–O(l) 4.12", "C1–O(l) 4.25"], "structure_Å": "C1 0.00 0.00 0.97; Ir(s) -1.43 -0.82 -0.08; Ir(s) 0.00 1.62 -0.09; Ir(s) 1.40 -0.81 -0.09; O(l) -2.68 3.12 1.24; O(l) 1.36 -3.88 1.24; O(l) 2.79 3.20 1.23"}, "run_times": ["a search for a fragment's layers with the learned potential PET-MAD (114 atoms): 1,346 s on 16 vCPUs (AMD EPYC).", "anneals by molecular dynamics, and relaxations with a learned potential, and not DFT (102 atoms): 136 s on one shared H100.", "relaxations with a learned potential, and not DFT, 2 runs (102 to 103 atoms): 1 s each on one shared H100.", "rev-vdW-DF2 relaxation of a slab in our DFT code, 8 runs (102 to 103 atoms): 75 to 161 s each on 16 vCPUs (AMD EPYC, Intel Xeon).", "rev-vdW-DF2 single point on a slab in our DFT code, with a search for lower electronic states, 4 runs (102 to 103 atoms): 37 to 624 s each on 16 vCPUs (AMD EPYC, Intel Xeon).", "a search for a fragment's poses with the learned potential PET-MAD (97 atoms): 49 s on 16 vCPUs (AMD EPYC).", "a search for a fragment's poses among spectators with the learned potential PET-MAD (103 atoms): 235 s on 16 vCPUs (Intel Xeon).", "r²SCAN+rVV10 single point on a slab in our DFT code, with a search for lower electronic states, 2 runs (102 to 103 atoms): 274 to 325 s each on 16 vCPUs (AMD EPYC, Intel Xeon).", "optB88-vdW single point on a slab in our DFT code, with a search for lower electronic states, 2 runs (102 to 103 atoms): 58 to 108 s each on 16 vCPUs (AMD EPYC, Intel Xeon).", "RPBE single point on a slab in our DFT code, with a search for lower electronic states, 2 runs (102 to 103 atoms): 57 to 88 s each on 16 vCPUs (AMD EPYC, Intel Xeon).", "rev-vdW-DF2 force constants of an adsorbate by finite differences in our DFT code (103 atoms): 141 s on 16 vCPUs (AMD EPYC)."]}